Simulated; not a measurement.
{"formula": "K3Ca(CO3)(PO4)", "space_group": "P2_1/m", "property": "effective masses", "method": {"name": "r²SCAN without spin–orbit coupling or phonons, as the bare bands' conductivity masses, averaged over each edge's carriers at 300 K", "program": "The DFT code and BoltzTraP2 26.3.1", "known_error": "We have no test on bands as narrow as its holes', whose masses depend strongly on the functional, and whose real carriers often hop as small polarons, while in our tests the electrons' masses of 12 semiconductors were 8% off HSE06's."}, "notes": ["A carrier's mass is the harmonic mean over directions.", "The distance to the next band is the least at one k-point, among the states within 0.1 eV of the edge.", "Values are capped at 50 mₑ. A heavier mass is only rough, and the interpolation's noise can make it far too light.", "Coordinates of k are in the reciprocal axes of the conventional cell.", "The remaining notes are on the crystal's structure and ground state.", "The gap in r²SCAN is typically 20 to 30% too narrow, by our tests."], "caution": "Some of these results are doubtful; see the notes after them.", "values": {"electron_mass_mₑ": 0.63, "electron_masses_by_direction_mₑ": {"along b": 0.53, "at 2° from a": 0.63, "at 2° from the normal to the ab plane": 0.79}, "electron_density_of_states_mass_mₑ": 0.63, "effective_density_of_conduction_states_at_300_K_per_cm3": 1.2e+19, "conduction_bottom_at": "Γ", "distance_to_the_next_conduction_band_eV": 1.22, "hole_mass_mₑ": 22, "hole_masses_by_direction_mₑ": {"along b": 15, "at 9° from [10−1]": 19, "at 21° from the normal to the bc plane": "over 50"}, "hole_density_of_states_mass_mₑ": 23, "effective_density_of_valence_states_at_300_K_per_cm3": 2.7e+21, "valence_top_at": "near k = (0.15, 0.17, −0.23)", "distance_to_the_next_valence_band_eV": 0.0}, "structure": {"cell": {"a": 5.671, "b": 7.186, "c": 9.796, "beta": 90.84}, "sites": [["K", "2e", 0.2426, 0.25, 0.4232], ["K", "4f", 0.2568, 0.5074, 0.7645], ["Ca", "2e", 0.775, 0.25, 0.864], ["C", "2e", 0.7469, 0.25, 0.5759], ["P", "2e", 0.2884, 0.25, 0.0866], ["O", "2e", 0.1465, 0.25, 0.9511], ["O", "2e", 0.5553, 0.25, 0.6466], ["O", "2e", 0.5551, 0.25, 0.0543], ["O", "2e", 0.7373, 0.25, 0.4449], ["O", "2e", 0.9485, 0.25, 0.6398], ["O", "4f", 0.2312, 0.075, 0.1721]], "relaxed_in": "r²SCAN", "starting_structure": "a calculated one from the Materials Project"}, "ground_state": {"method": "r²SCAN", "program": "dft", "energy_above_hull_meV_per_atom": 0, "magnetic_order": "none"}, "notes_on_the_results": {"notes": ["Holes, whose edge lies at a point near k = (0.15, 0.17, −0.23): 15.2 mₑ along b, 18.8 at 9° from [10−1] and 70 at 21° from the normal to the bc plane, with a harmonic mean of 22.5. Their density-of-states mass, with all bands and valleys, is 22.6 mₑ. At the edge's own wavevector, the next band lies 0.06 eV lower. Among the states within 0.1 eV of the edge, that vertical distance falls to zero.", "HSE06 puts the valence top at Γ, so the holes' masses may differ from these."]}, "run_times": {"this_property": ["r²SCAN single point with band energies, 5 runs (26 atoms, 24 k-points): from 13 s (bands at 271 k-points) to 41 s (bands at 320 k-points) on 16 vCPUs, summing to 2.3 min.", "r²SCAN single point with band energies (26 atoms, 24 k-points, bands at 1 k-point): 13 s on 4 vCPUs (Intel Xeon).", "BoltzTraP2, band interpolation and Boltzmann transport (26 atoms, 9 bands, 528 irreducible k-points): 6 s on 4 vCPUs (Intel Xeon).", "Together these used 38 vCPU-minutes."]}}